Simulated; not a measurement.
{"formula": "RbAuBr3", "space_group": "C2/m", "property": "band gap", "method": {"name": "HSE06, without phonons or spin–orbit coupling, but for the values that name the coupling", "program": "dft", "known_error": "In our one test on a compound with trivalent Cu, Ag or Au, the mixed-valent AgO, HSE06's gap was a few tenths of an eV narrower than the measured one, though it often overstates other metals' gaps between d levels."}, "notes": ["HSE06's band edges were sought on its k-mesh, at points where the ground state's bands lie at or near their edges, and where its own levels pointed to a narrower gap. So a place that symmetry doesn't fix is usually taken from those bands, and is only rough.", "The change that spin–orbit coupling makes to the gap is from HSE06 made self-consistent with it.", "Coordinates of k are in the reciprocal axes of the conventional cell."], "structure": {"cell": {"a": 12.755, "b": 7.342, "c": 8.022, "beta": 120.34}, "sites": [["Rb", "4i", 0.2346, 0, 0.7326], ["Au", "2a", 0, 0, 0], ["Au", "2d", 0, 0.5, 0.5], ["Br", "4i", 0.221, 0, 0.1534], ["Br", "8j", 0.0308, 0.2618, 0.3083]], "relaxed_in": "r²SCAN+rVV10", "starting_structure": "a calculated one from the Materials Project"}, "values": {"band_gap_eV": 0.77, "gap_type": "indirect", "valence_top_at": "near k = (0.44, 0, −0.4)", "conduction_bottom_at": "near k = (0, 0.5, 0)", "least_direct_gap_eV": 0.86, "least_direct_gap_at": "near k = (0, 0.47, 0)", "band_gap_with_spin_orbit_eV": 0.75, "least_direct_gap_with_spin_orbit_eV": 0.85}, "ground_state": {"method": "r²SCAN+rVV10", "program": "dft", "energy_above_hull_meV_per_atom": 0, "band_gap_eV": 0.43, "band_gap_with_spin_orbit_eV": 0.39, "magnetic_order": "none"}, "notes_on_the_results": {"notes": ["In hindsight, the test on AgO probably shows no error of HSE06's."]}, "run_times": {"this_property": ["HSE06 single point with band energies, 2 runs (10 atoms): 16 s (16 k-points, bands at 2 k-points) and 40 s (48 k-points, bands at 7 k-points) on 16 vCPUs (AMD EPYC).", "HSE06+SOC single point with band energies (10 atoms, 16 k-points, bands at 2 k-points): 1.9 min on 16 vCPUs (AMD EPYC).", "Together these used 45 vCPU-minutes."]}}